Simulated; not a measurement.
{"formula": "Sr2ZrSnO6", "space_group": "Fm-3m", "property": "surface energy and band edges", "of": {"face": "(3 1 1)", "terminations": ["SrO3, with Zr at 0.62 Å beneath it as cut", "Sn, with SrO3 at 0.62 Å beneath it as cut"]}, "method": {"name": "r²SCAN on a slab", "program": "dft"}, "notes": ["The cut breaks 25.1 Sr–O (2.90 Å), 5.4 Sn–O (2.04 Å) and 3.6 Zr–O (2.07 Å) bonds per nm², for the two new faces together.", "The slab's two sides differ, so its energy and stress are their means, and any pair of numbers is in the order of the terminations.", "The slab is bare and stoichiometric. A learned potential (PET-OMat) chose its cut.", "The values leave out spin–orbit coupling.", "The remaining notes are on the crystal's structure and ground state.", "The gap in r²SCAN is typically 20 to 30% too narrow, by our tests."], "caution": "Some of these results are doubtful; see the notes after them.", "values": {"mean_surface_energy_J_per_m2": null, "ionisation_energy_eV": null, "electron_affinity_eV": null}, "structure": {"cell": {"a": 8.204}, "sites": [["Sr", "8c", 0.25, 0.25, 0.25], ["Zr", "4a", 0, 0, 0], ["Sn", "4b", 0.5, 0.5, 0.5], ["O", "24e", 0.2518, 0, 0]], "relaxed_in": "r²SCAN", "starting_structure": "a calculated one from the Materials Project", "slab": {"atoms": 80, "thickness_A": 19.8, "surface_cell": {"a": 5.8, "b": 10.05, "gamma": 106.8}}}, "ground_state": {"method": "r²SCAN", "program": "dft", "energy_above_hull_meV_per_atom": 33, "magnetic_order": "none"}, "notes_on_the_results": {"notes": ["As cut, the slab has an electric field inside, from a polar cut or from charge that passes between its sides, and it wasn't relaxed. Another termination of this face needn't have one. Such a field tilts a slab's levels, and makes its energy depend on its thickness. So its figures are unreliable, and none is given as a value.", "The remaining notes are on the crystal's structure and ground state.", "The crystal lies 33 meV per atom above another structure of this formula, one from Alexandria in space group P2_1/c."], "on_the_method": {"known_error": "None applies, since it gives no value."}}, "run_times": {"this_property": ["The learned potential PET-OMat, first guess at the structure, which DFT may not use (10 atoms): 8 s on 4 vCPUs (AMD EPYC).", "The learned potential PET-OMat, screening and relaxations of candidate slabs, 4 runs (at most 128 atoms): from 1.9 min (1 face) to 3.9 min (8 faces) on 16 vCPUs, summing to 11 min.", "r²SCAN single point, 16 runs: from 11 s (50 atoms, 16 k-points, cell with vacuum) to 12 min (80 atoms, 60 k-points, cell with vacuum) on 16 vCPUs, summing to 33 min.", "r²SCAN single point, 9 runs: from 11 s (10 atoms, 96 k-points) to 3.0 min (10 atoms, 1,620 k-points) on 4 vCPUs (Intel Xeon), summing to 7.6 min.", "r²SCAN relaxation in a fixed cell, 6 runs (cell with vacuum): from 29 s (60 atoms, 6 k-points, 9 steps) to 7.8 min (100 atoms, 4 k-points, 17 steps) on 16 vCPUs, summing to 17 min.", "r²SCAN single point with band energies, 2 runs (cell with vacuum): 1.8 min (90 atoms, 6 k-points, bands at 17 k-points) and 2.4 min (160 atoms, 4 k-points, bands at 14 k-points) on 16 vCPUs.", "r²SCAN single point with band energies (10 atoms, 4×4×4 k-mesh, bands at 1 k-point): 12 s on 4 vCPUs (Intel Xeon).", "HSE06 single point with band energies (10 atoms, 4×4×4 k-mesh, bands at 1 k-point): 7 s on 16 vCPUs (AMD EPYC).", "HSE06 single point (60 atoms, 4 k-points, cell with vacuum): 1.7 min on 16 vCPUs (Intel Xeon).", "Together these used 18 vCPU-hours.", "These runs were for 8 cuts of its faces together."]}}